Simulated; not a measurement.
{"formula": "MgZnBi", "space_group": "C2/m", "property": "optical response and colour of a metal", "method": {"name": "r²SCAN+rVV10", "program": "dft", "known_error": "In our tests on 21 metals, its reflectance near 633 nm missed the measured one by 4 percentage points in the median, but by 19 to 28 in copper, TiN and AuAl₂, and in an earlier test by 38 in VN."}, "notes": ["The spectrum is that of independent particles, without local fields or spin–orbit coupling. The free electrons' damping isn't calculated, but taken as 0.1 eV. The transitions between bands are smeared by 0.1 eV, and their lifetimes, which would smooth peaks and dips, are left out.", "A reflectance is a flat surface's at normal incidence, and the colour is that of its mirror reflection in daylight. They and ε are means over polarisations. The film is free-standing and has that mean ε, and the sunlight is AM1.5G. The sphere is far smaller than the wavelength, and a value for a range is a mean over photon energy.", "Local fields would change ε most for light polarised perpendicular to its layers.", "The lowest plasmon is taken as the first energy at which ε₁ rises through zero with an ε₂ under 2, or under 5 if that zero is sharp. The strongest peak of energy loss can lie far higher. Over 8 eV ε₁ often grazes zero, so the plasmon can be many eV wide, and another zero could have counted. Its energy hasn't been tested against measurement."], "caution": "The crystal's structure or ground state is in some doubt; see the notes after the results.", "values": {"unscreened_plasma_energy_of_free_electrons_eV": 3.31, "least_unscreened_plasma_energy_over_polarisations_eV": 2.63, "polarisation_of_plasmon_and_onset": "in the direction in which the crystal conducts best", "lowest_plasmon_eV": 11.72, "interband_onset_eV": null, "reflectance_percent": {"450 nm": 63, "550 nm": 57, "633 nm": 57, "650 nm": 57}, "permittivity_at_633_nm": {"ε1": 12, "ε2": 25}, "interband_ε2": {"0.5 eV": 5.8, "0.75 eV": 23, "1 eV": 23, "1.25 eV": 22, "1.5 eV": 27, "2 eV": 26, "3 eV": 23, "5 eV": 5.4}, "colour_CIELAB": {"L*": 80, "a*": 1, "b*": -4, "C*": 4}, "sunlight_absorbed_by_an_opaque_piece_percent": 43, "daylight_through_a_10_nm_film_percent": 15, "width_of_hyperbolic_range_eV": 0.06, "absorption_of_a_small_sphere_in_water_um2_per_um3": {"400 to 700 nm": 11, "700 to 1350 nm": 2.9}, "mean_interband_ε2_from_800_to_2500_nm": 21}, "structure": {"cell": {"a": 9.423, "b": 4.342, "c": 7.301, "beta": 86.26}, "sites": [["Mg", "4i", 0.138, 0, 0.3697], ["Zn", "4i", 0.5588, 0, 0.6402], ["Bi", "4i", 0.1645, 0, 0.818]], "relaxed_in": "r²SCAN+rVV10", "starting_structure": "a calculated one from the Alexandria database"}, "ground_state": {"method": "r²SCAN+rVV10", "program": "dft", "energy_above_hull_meV_per_atom": 131, "magnetic_order": "none"}, "notes_on_the_results": {"notes": ["The free electrons' plasma energy is 3.31 eV (4.0 along a, 3.1 along b and 2.6 perpendicular to the ab plane). The plasmon is given for light polarised in the direction in which the crystal conducts best. That polarisation's ε₁ first rises through zero at 0.58 eV, but with an ε₂ of 19 that is too damped to count as a plasmon. The lowest zero that is sharp, or has little loss, is the plasmon at 11.72 eV.", "Up to 8 eV, the mean ε₂ of the transitions between bands has local peaks of 30 at 0.9 eV and 31 at 2.7 eV. For light polarised in the direction in which the crystal conducts best, the ε₂ of the transitions between bands is already over 1 at 0.3 eV, the lowest energy that is looked at, so no onset is given. A clear window, in which it stays under 1 just above the plasmon, is looked for only where the plasmon lies under 5 eV.", "At 633 nm, by axis, ε is −6.2 + 17i at 26° from a, 15 + 31i along b and 25 + 27i at 22° from c. Depending on the polarisation, the reflectance runs from 55 to 59%, a contrast of 4 points.", "The absorption of a small sphere of it in water has no strong, clear peak between 0.5 and 5 eV, but rises to 70 μm² per μm³ by 5 eV. The sphere's plasmon needs ε₁ near −3.5 and a small ε₂.", "From 0.48 eV to 0.54 eV the crystal is hyperbolic: ε₁ is negative for one polarisation and positive for another, and in both larger in size than ε₂. The loss matters least at 0.49 eV, where ε is −29 + 21i at 19° from a and 14 + 10i at 22° from c. Its lower end is set by the positive ε₁, and just beyond it ε is 9.8 + 10i at 20° from c. Its upper end is set by the negative ε₁, and just beyond it ε is −15 + 16i at 26° from a.", "The remaining notes are on the crystal's structure and ground state.", "The crystal's relaxation moved far from the starting structure."]}, "run_times": {"this_property": ["r²SCAN+rVV10 single point with independent-particle optics (6 atoms, 400 k-points, 200-point k-mesh for the optics, 80 bands, k·p interpolation between the k-points): 79 s on 4 vCPUs (Intel Xeon)."]}}